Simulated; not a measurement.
{"property": "core-level binding energies and their shifts (XPS)", "surface": "hydroxylated anatase TiO₂(001), with 4.7 terminal OH per nm²", "species": "What this step leaves on the surface.", "step": "First ligand exchange, on hydroxylated anatase TiO₂(001), with 4.7 terminal OH per nm²: SiH₃(NiPr₂) binds at O–H and loses NiPr₂ as HNiPr₂", "equation": "O–H* + SiH₃(NiPr₂) → O–SiH₃* + HNiPr₂", "notation": "A star marks what is bound to the surface. NiPr₂ is diisopropylamido.", "molecules": ["SiH₃(NiPr₂), (diisopropylamino)silane (DIPAS)", "HNiPr₂, diisopropylamine"], "structure_from": "r²SCAN+rVV10 in our DFT code relaxed it, after a search with a learned potential. In that functional the step's energy is -0.78 eV, where a negative one is downhill. That doesn't show that the step occurs, and the product may have lower forms.", "series": ["Core levels after a step on several surfaces: SiH₃(NiPr₂) binds at X–H and loses NiPr₂ as HNiPr₂, changing the surface"], "slab": "The slab was cut from the bulk crystal, with 4 trilayers, of which the lowest 2 are held. Split water has opened every third row of its Ti–O–Ti bridges, at places that were sought with the learned potential PET-MAD and ranked in r²SCAN+rVV10. Its back has the same ending, which is held too. Here its cell has 78 O, 36 Ti, 14 H and Si in all, on 1.28 nm², which makes 0.78 of the added species per nm². The spacing of the opened rows is this cell's, and the slab leaves out the real clean face's reconstruction. One OH in six gives no hydrogen bond.", "definition": "A binding energy is the energy that takes one electron out of that atom's core shell, with the other electrons relaxed and the nuclei held, as in the main line of an X-ray photoelectron spectrum (XPS). It counts from the clean face's vacuum level, with the substrate's own lines held where they are on the clean face, as spectra are aligned in practice. A measured spectrum counts from the sample's Fermi level, and so lies several eV lower, so it's the distances between the lines here, the substrate's included, that compare with one. A shift is this line less the other, so that a positive one is a higher binding energy. Its initial-state part is the change in the depth of the shell's Kohn–Sham level without a hole, and its final-state part is the rest, which is negative where the hole is better screened. Satellites, multiplets and vibrations are left out.", "method": "Plane-wave PAW DFT in VASP 6.6.1, in r²SCAN, HSE06 and PBEsol, all on that one structure, with a cutoff of 450 eV, real-space projectors, Gaussian smearing of 0.05 eV, a shifted 2×2 mesh, and the Coulomb kernel cut off across the vacuum. The PAW files are O, Ti_sv, H and Si_GW. Each energy is the difference of two self-consistent total energies, with and without the hole (ΔSCF). The hole is spherical and has no spin, and the rest of the core is frozen. The runs have no spin. The electron leaves the slab. Our own classical correction turns the thin slab, with a hole in every cell, into a thick solid with one hole. It treats the hole as a charge in a layered dielectric (after Komsa and Pasquarello, Phys. Rev. Lett. 110, 095505, 2013), whose permittivity is the slab's own answer to a field in r²SCAN. With a hole the bands' fillings are held, with few or no empty bands, so VASP's warnings of too few bands and of their order are expected. The energy is minimised until a step gains under 3 meV, or for at most 16 steps (twice, if those still gain over 30), in PBEsol from the ground state's orbitals, and then in each other functional from the last one's. That aims at the state which grows out of the ground state, though where the hole pulls an empty level down, electrons can drift into it. HSE06 took one point of that mesh, plus r²SCAN's change from there to the whole mesh. Charges are Bader's, from critic2, and count the hole's own. They're only a rough guide to a shift, since a hole makes its atom's basin swell, and the border between two atoms of one element moves easily. So a species' gain of Bader electrons overstates what the hole draws from the slab, most of all where its atom is bonded to the surface. A bond here is a distance within about 0.4 Å of the sum of two covalent radii. For H that is 0.3 Å, so a line's fragment may be named without an H that bridges to the surface.", "scale": "The calculation gives only differences, so each functional is made to match one measured line of each element, which no shift depends on: Si 2p3/2 at 107.1 eV in SiH4 gas (our estimate from the 107.3 eV that Ozaki et al., 2016 give for Si 2p, which we take for the doublet's centre); O 1s at 539.9 eV in H2O gas (as given by Ozaki et al., 2016); Ti 2p3/2 at 453.8 eV from the Fermi level in titanium (as given by the X-Ray Data Booklet), with HSE06 made to match r²SCAN on TiCl4 gas instead. ", "known_errors": "Our lab check was on OH, water and small molecules on oxides, half of them on TiO₂. r²SCAN missed 14 measured shifts between two lines of one element in one sample by 0.30 eV on average, or 11% of their mean size (HSE06 by 0.31 eV and PBEsol by 0.29 eV), and by 1.1 at most, and had the right sign in 14 of the 14 of 0.2 eV or more. It missed 4 distances between lines of unlike elements by 0.34 eV on average, or 0.16% (HSE06 by 0.26 eV and PBEsol by 0.53 eV), and by 0.5 at most. That met our own marks. It had no case like this one, with such a species on this sort of substrate, so these values' errors may be larger. The scale of Ti is set in a metallic crystal, and carries over to other materials less well. On such scales r²SCAN's binding energies of gases were off from measurements by -0.1 to +0.1 eV for Sn, -1.2 to -0.3 eV for Ti, -1.1 to -0.3 eV for Cr, +0.3 to +0.4 eV for Fe and +0.2 to +0.9 eV for Co (at most 0.3%), and no other element was tested. A distance between such a line and another element's has that error too, and shifts between like compounds should be surer. On the molecules by which we chose the PAW files, r²SCAN's shifts differed on average from those of all-electron PySCF, whose whole core relaxes, by 0.18 eV for Si (7%; 6 molecules; 0.11 eV in the final-state part alone), 0.03 eV for O (2%; 8 molecules; 0.05 eV in the final-state part alone) and 0.09 eV for Ti (3%; 3 molecules; 0.10 eV in the final-state part alone). In tests on a few insulators and semiconductors, a line moved by 0.03 eV on average and 0.16 at most with the holes twice as far apart, at the same coverage (21 holes, in PBEsol); by 0.03 eV on average and 0.10 at most with a thicker slab (9 holes, in PBEsol); by 0.01 eV on average and 0.08 at most with a finer k-mesh (15 holes, in PBEsol); by 0.03 eV on average and 0.13 at most with a cutoff of 600 eV and exact projectors (9 holes, in r²SCAN). Between our thin slabs of one compound, the distance of the substrate's own lines from each other varies by up to about 0.4 eV (0.7 in SrTiO₃). No shift of a surface species from a free molecule was checked against measurements, and such a one also has the error of the face's vacuum level. The lines are for this coverage, and include the field of the species in the other cells. In three PBEsol tests outside metals, a quarter of the coverage moved a line by 0.14 to 0.37 eV, or 14 to 27% of the species' change to the vacuum level. A line also depends on its structure: bonds 0.02 Å shorter moved one molecule's Hf 4f by 0.22 eV.", "substrate": {"about": "Its own lines are of a hole on one atom near the clean slab's middle, which is only 5 Å under its outermost atoms, moved by their initial-state shifts to the mean of that element's atoms there.", "binding_energy_eV": {"Ti 2p3/2": {"r²SCAN": 463.5, "HSE06": 463.84, "PBEsol": 463.03}, "O 1s": {"r²SCAN": 535.65, "HSE06": 535.76, "PBEsol": 535.69}}, "standard_deviation_of_those_atoms'_levels_in_r²SCAN_eV": {"Ti": 0.06, "O": 0.12}, "electronic_permittivity_in_the_slab's_middle_in_r²SCAN": 5.6, "change_of_the_vacuum_level_from_the_clean_face's_in_r²SCAN_eV": 0.02}, "lines": [{"line": "Si 2p3/2", "atom": "Si1", "which_is": "Si in SiH3, bonded to 3 H, and to O of the surface", "atoms_like_it_with_itself": 1, "bond_lengths_ang": {"H": [1.48, 1.48, 1.48], "surface O": [1.66]}, "height_over_the_clean_face's_outermost_heavy_atom_ang": 1.5, "binding_energy_eV": {"r²SCAN": 106.67, "HSE06": 106.72, "PBEsol": 106.59}, "shifts": [{"from": "free SiH3(NiPr2)'s Si bonded to 3 H and N", "eV": {"r²SCAN": 0.26, "HSE06": 0.28, "PBEsol": 0.2}, "initial-state_part_in_r²SCAN_eV": 1.15, "final-state_part_in_r²SCAN_eV": -0.89}], "in_r²SCAN": {"bader_charge_without_and_with_the_hole_e": [2.76, 2.21], "species'_gain_of_bader_electrons_with_the_hole": 0.27, "correction_for_the_hole's_images_already_included_eV": 2.83}}, {"line": "O 1s", "atom": "O2", "which_is": "surface O bonded to Ti, and to Si of the species", "atoms_like_it_with_itself": 1, "bond_lengths_ang": {"Ti": [1.84], "species Si": [1.66]}, "hydrogen_bonds": ["accepted from O, 1.64 Å from the H"], "height_over_the_clean_face's_outermost_heavy_atom_ang": 0.1, "binding_energy_eV": {"r²SCAN": 536.63, "HSE06": 536.64, "PBEsol": 536.68}, "shifts": [{"from": "the substrate's own line", "eV": {"r²SCAN": 0.98, "HSE06": 0.88, "PBEsol": 0.99}, "initial-state_part_in_r²SCAN_eV": -0.01, "final-state_part_in_r²SCAN_eV": 0.99}], "in_r²SCAN": {"bader_charge_without_and_with_the_hole_e": [-1.39, -0.84], "correction_for_the_hole's_images_already_included_eV": 2.56}}], "agreement_of_the_functionals": {"shifts_whose_sign_they_agree_on": 2, "shifts_whose_sign_they_disagree_on": 0, "their_mean_span": "0.09 eV, or 15% of the shifts' mean size"}, "clean_face's_top_atoms'_binding_energies_in_r²SCAN_eV": ["O bonded to H and Ti, 0.1 Å deep: 536.17", "O bonded to H and Ti, 0.1 Å deep: 536.97", "O bonded to 2 Ti, 0.9 Å deep: 535.73", "O bonded to 3 Ti, 1.9 Å deep: 535.79", "O bonded to 3 Ti, 3.5 Å deep: 535.63"], "structure": {"about": "In Å, with z along the outward normal. The atoms with lines are numbered, and the rest of the species and the slab's nearest atoms follow.", "cell_ang": [[11.325, 0.0, 0.0], [0.0, 11.325, 0.0], [0.0, 0.0, 24.0]], "atoms": ["Si1 0.00 0.00 0.00", "O2 -0.64 0.36 -1.49", "H -1.11 -0.22 0.96", "H 0.82 1.16 0.43", "H 0.84 -1.21 -0.10", "H -0.70 2.00 -1.61", "Ti -0.74 -0.59 -3.06", "O -0.58 2.98 -1.69", "H 1.83 2.99 -1.31", "O 1.15 -0.35 -3.51", "O -0.75 -2.27 -2.50", "O -2.63 -0.28 -3.47", "H 3.11 1.44 -1.61", "O 3.27 0.45 -1.67", "O 3.01 -2.30 -2.42", "O 2.74 2.96 -1.65", "O -0.74 -0.22 -5.03"]}, "run_times": ["the ground state of a slab in VASP, in PBEsol and then r²SCAN, with its answer to a field (129 atoms): 1,701 s on 16 vCPUs (Intel Xeon).", "the ground state of a slab in VASP, in PBEsol and then r²SCAN and then HSE06 (129 atoms): 3,638 s on 16 vCPUs (AMD EPYC).", "a core hole of a slab in VASP, in PBEsol and then r²SCAN, 2 runs (129 atoms): 835 to 894 s each on 16 vCPUs (AMD EPYC, Intel Xeon).", "a core hole of a slab in VASP, in PBEsol and then r²SCAN and then HSE06, 2 runs (129 atoms): 2,372 to 3,782 s each on 16 vCPUs (AMD EPYC, Intel Xeon)."]}